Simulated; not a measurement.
{"formula": "AgMoO2(AsO4)", "space_group": "P2_12_12_1", "property": "band gap", "method": {"name": "HSE06, without phonons or spin–orbit coupling, but for the values that name the coupling", "program": "dft", "known_error": "In our tests on 25 oxides of early transition metals to which it gave 2 to 4 eV, HSE06 missed the measured gap, mostly an edge of absorption, by 0.4 eV on average, and was usually too wide."}, "notes": ["HSE06's band edges were sought on its k-mesh, at points where the ground state's bands lie at or near their edges, and where its own levels pointed to a narrower gap. So a place that symmetry doesn't fix is usually taken from those bands, and is only rough.", "The change that spin–orbit coupling makes to the gap is from HSE06 made self-consistent with it.", "Coordinates of k are in the reciprocal axes of the conventional cell."], "values": {"band_gap_eV": 3.37, "gap_type": "indirect, but nearly direct", "valence_top_at": "zone-boundary point k = (0, 0, 0.5)", "conduction_bottom_at": "zone-boundary point k = (0.5, 0.5, 0)", "least_direct_gap_eV": 3.39, "least_direct_gap_at": "near k = (0.44, 0.37, 0)", "band_gap_with_spin_orbit_eV": 3.26, "valence_top_with_spin_orbit_at": "near k = (0.42, 0.17, 0)", "least_direct_gap_with_spin_orbit_eV": 3.29}, "structure": {"cell": {"a": 6.547, "b": 7.496, "c": 10.044}, "sites": [["Ag", "4a", 0.0154, 0.1457, 0.0059], ["Mo", "4a", 0.2376, 0.7036, 0.8191], ["As", "4a", 0.2444, 0.7084, 0.1606], ["O", "4a", 0.0374, 0.8436, 0.1665], ["O", "4a", 0.0541, 0.1483, 0.6681], ["O", "4a", 0.2294, 0.9114, 0.8887], ["O", "4a", 0.2484, 0.4106, 0.5199], ["O", "4a", 0.2487, 0.5826, 0.2985], ["O", "4a", 0.2405, 0.7483, 0.6491]], "relaxed_in": "r²SCAN", "starting_structure": "a calculated one from the Alexandria database"}, "ground_state": {"method": "r²SCAN", "program": "dft", "energy_above_hull_meV_per_atom": 0, "band_gap_eV": 2.16, "magnetic_order": "none"}, "run_times": {"this_property": ["HSE06 single point with band energies, 2 runs (36 atoms, bands at 7 k-points): 63 s (8 k-points) and 86 s (24 k-points) on 16 vCPUs (AMD EPYC).", "r²SCAN+SOC single point with band energies (36 atoms, 18 k-points, with a search for the band edges over many further k-points): 43 s on 16 vCPUs (AMD EPYC).", "HSE06+SOC single point with band energies (36 atoms, 8 k-points, bands at 3 k-points): 4.8 min on 32 vCPUs (AMD EPYC).", "Together these used 3.4 vCPU-hours."]}}